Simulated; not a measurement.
{"material": "amorphous C₇₄H₂₆ at 2.023 g/cm³", "family": "covalent amorphous films", "design": {"base": "C", "second": "H", "second_percent": 26, "third": null, "third_percent": 0, "fourth": null, "fourth_percent": 0, "packing": 70}, "nominal_atomic_percent": {"C": 74.0, "H": 26.0}, "method": "Learned potentials (NEPs) cooled 6 melts of about 123 atoms (starting temperature 4000 K) at 35 to 140 K/ps, at the design's density. Of several coolings of each, the amorphous one of lowest energy was annealed by the learned potential PET-MAD. The amorphous ones were 5 from NEP89. r²SCAN+rVV10 then relaxed each glass's atoms at 0 K. Springs hindered gas molecules from forming while it was hot, and where there is Si they also hinder any O from bonding to C or H. The density is an input. So fast a quench leaves far more dangling bonds than a real film has, and the composition may really crystallise or unmix. VASP then calculated the cells in r²SCAN+rVV10 at one k-point, without spin. A cell counts as relaxed if no force is over 0.15 eV/Å. A learned potential proposes how the ions follow a strain or a field, and directions in which it slides are pinned. That can leave one cell's modulus a fifth too high. The moduli are Voigt's averages, an upper bound. Neighbours are counted within 0.4 Å of the sum of their covalent radii but not across four-membered rings, and their means are over the atoms other than hydrogen. The mean bond length averages each kind of bond's median, and leaves out bonds to hydrogen. The formation energy is from the elements' crystals and molecules, whose runs had their own cutoff and k-meshes, with no correction. The electrons' responses are plain r²SCAN's. The spectrum is of independent electrons on a finer mesh, with the empty bands raised by HSE06's shift. The index is at 633 nm, from ε∞ in a finite field, with that spectrum's dispersion. A defect's absorption can pull a cell's index below √ε∞.", "check_against_measurements": {"summary": "Against measurements on deposited films, at their measured densities, this method's mean error, and its root-mean-square error in a change, were: Young's modulus 15% high and 31% (9 cases, and 4 with no value); index 31% high and 76% (10 cases, and 7 with no value); dielectric constant κ 4% low and 23% (13 cases, and 1 with no value). Over amorphous materials of all sorts, they were 1% high and 2% for 50 bond lengths, and 1% high and 13% for 53 coordination numbers. The index did no better than predicting no change. No formation energy or thermal conductivity was compared.", "properties": {"Young's modulus": {"bar": "missed, with an error in a change of 31%, against a bar of 22% and 143% for predicting no change", "least_change_taken_as_resolved": "37%"}, "dielectric constant κ": {"bar": "missed, with an error in a change of 23%, against a bar of 15% and 40% for predicting no change", "least_change_taken_as_resolved": "27%"}, "mean bond length": {"bar": "missed, with an error in a change of 2.7% among films, against a bar of 2% and 22% for predicting no change", "least_change_taken_as_resolved": "4%"}, "mean coordination number": {"bar": "missed, with an error in a change of 13% (15% among films), against a bar of 10% and 69% for predicting no change", "least_change_taken_as_resolved": "17%"}}, "failed": {"refractive index": "an error in a change of 76%, against a bar of 3.5% and 18% for predicting no change"}}, "caution": "Some of these results are doubtful; see the notes after them.", "density_g_per_cm3": {"mean": 2.023, "standard_error": 0.0, "cells": 5}, "youngs_modulus_gpa": {"mean": 170.017, "standard_error": 6.064, "cells": 5}, "mean_coordination": {"mean": 3.191, "standard_error": 0.022, "cells": 5}, "mean_bond_length_angstrom": {"mean": 1.438, "standard_error": 0.005, "cells": 5}, "formation_energy_ev_per_atom": {"mean": 0.3, "standard_error": 0.017, "cells": 5}, "pressure_gpa": {"mean": 5.026, "standard_error": 0.693, "cells": 5}, "reuss_lower_bound_on_youngs_modulus_gpa": 133.381, "neighbours": {"C": {"C": {"number": 2.84, "median_distance_angstrom": 1.438}, "H": {"number": 0.352, "median_distance_angstrom": 1.088}}, "H": {"C": {"number": 1.0, "median_distance_angstrom": 1.088}}}, "notes_on_the_results": {"remarks": ["1 of the 6 melts ended with crystallites or stacked layers, and is left out.", "Cell 1 gave no response to a field. Its gap in r²SCAN is under 0.25 eV, which is too narrow for a finite field.", "Cell 2 gave no response to a field. Its gap in r²SCAN is under 0.25 eV, which is too narrow for a finite field.", "Cell 3 gave no response to a field. Its gap in r²SCAN is under 0.25 eV, which is too narrow for a finite field.", "Cell 4 gave no response to a field. Its gap in r²SCAN is under 0.25 eV, which is too narrow for a finite field.", "HSE06's highest filled and lowest empty levels at Γ, which may be a defect's, lie 0.45, 0.29, 0.32, 0.70 eV apart in the cells. It puts the six levels on each side of the gap 0.54 eV further apart, on average, than r²SCAN does."]}, "run_times": ["melt and quenches on learned NEPs in LAMMPS, and an anneal on PET-MAD-S 1.6, 6 runs (123 atoms): 7,255 to 11,205 s each on 4 vCPUs (AMD EPYC).", "r²SCAN+rVV10 relaxation in VASP, 5 runs (123 atoms): 301 to 592 s each on 16 vCPUs (AMD EPYC).", "a step, with no result, 4 runs: 43 to 76 s each on 16 vCPUs (AMD EPYC).", "r²SCAN+rVV10 elastic constants in VASP, 5 runs (123 atoms): 765 to 1,457 s each on 16 vCPUs (AMD EPYC).", "HSE06 levels in VASP, 4 runs (123 atoms): 58 to 527 s each on 16 vCPUs (AMD EPYC).", "r²SCAN optical spectrum in VASP, 4 runs (123 atoms): 314 to 488 s each on 16 vCPUs (AMD EPYC)."]}